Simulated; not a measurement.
{"step": "Si2H6* → SiH3SiH2* + H*", "covered_by": "Me-amd*, 5 in the cell, or 3.2 a nm²", "abbreviations": {"Me-amd": "N,N'-dimethylacetamidinate, C4H9N2"}, "face": "CoSi(100)", "about": "Part of a network of reactions for the thermal atomic layer deposition of CoSi on itself. The slab was cut from the crystal at rev-vdW-DF2's lattice (a = 4.419 Å), and is 7.5 Å thick, with its lowest 50% of atoms held and Co and Si outermost. In rev-vdW-DF2 it had the lowest surface energy, by only 1 to 3%, of 29 endings of 6 low-index faces that aren't polar, each in its smallest cell, at chemical potentials midway between those of the film's equilibria with its two neighbouring solids. In rev-vdW-DF2's tests of this slab with Cl, CO and an adatom, a finer k-mesh than the energies' moved an energy of adsorption by up to 0.008 eV (0.5%), a wider cell (where the site was the same) by 0.005 eV (0.3%), and more held layers by 0.01 eV (0.7%), where the percentages are of those energies' mean size. The clean slab has no moment in rev-vdW-DF2, but r²SCAN+rVV10 has a magnetic state that is 20 meV an atom lower, which isn't used.", "method": "Plane-wave PAW DFT in our DFT code. rev-vdW-DF2 made the structures and vibrations, from starts that learned potentials proposed, and r²SCAN+rVV10, optB88-vdW and RPBE are single points on those structures. optB88-vdW is close kin to rev-vdW-DF2, so their agreement shows little. RPBE has no dispersion, so it binds large fragments too weakly, to the slab and to each other. A star marks what is adsorbed. Energies are electronic, with no zero-point energy unless they say so. PET-MAD ran with D3 dispersion. The slab is Co64Si64, with its lowest 64 atoms held, in a cell of 1.56 nm² by 25 Å, with a dipole correction. Its k-mesh is 2×2 shifted for structures and 2×2 shifted for energies, which are extrapolated from a Gaussian smearing of 0.2 eV. Each energy had a search for lower electronic states. rev-vdW-DF2's also tested for a magnet, and the other methods have spin only where it found one. In a bond or a structure the slab's atoms are marked (s) and the layer's (l), and z is from the slab's highest atom under the layer alone. Atoms count as bonded within 1.22 times the sum of their covalent radii plus 0.1 Å, and hollows of different stacking aren't told apart. Wavenumbers are with the slab held still, so by the reduced mass the stretch of a bond to one of its atoms is too low, by up to about half where that atom is much the lighter. The layer is held still too, so the stretch of a heavy atom's bond to one of its light atoms can be several times too low. The layer's copies are spectators, and whatever the equation names is added to them. Every structure has that same count, which stay whole on the slab but are arranged anew, and its energy is taken against the layer alone, as its own search arranged it, which needn't be the lowest way. What is added can squeeze the spectators into the rest of a small cell, which can cost more than on a wide face at this coverage. Only a metal atom that is added, bare or in a complex, may bond to spectators, and not if one of its ligands is their like. Any other bond to one counts as another species, and so as another step. Whether such a layer would form, or last at a process's temperature, isn't tested here. Each reactant and product is at its lowest found, in a cell of its own with the whole layer. But Si2H6* was sought by landing the free molecule, so a lower form may lie behind a barrier. A path may pass through such a form, and the values still count from the given one.", "the_layer_alone_in_rev-vdW-DF2": {"copies_by_their_bonds": {"N to 1 Co; N to 1 Si": 5}}, "search": "The learned potential PET-MAD began 18 scans and 40 guesses with the bonds half made, tried tops in 64 further arrangements of the spectators, and refined the lowest. DFT tried 2 of its lowest paths, and a lower one may exist. Moves between sites, of the spectators too, are taken to be faster than the step.", "known_errors": ["Against 15 barriers of small molecules on Ru, Rh, Ir and NiAl, derived from measurements (three are those of functionals that match molecular beams, one of them RPBE), the mean absolute error was 0.41 eV (46% of the mean size) in rev-vdW-DF2, 0.50 (55%) in r²SCAN+rVV10, 0.35 (39%) in optB88-vdW and 0.16 (18%) in RPBE. On average rev-vdW-DF2 put the 7 from the gas 0.56 eV (77%) too low, the 5 splittings on the surface 0.29 eV (31%) too low and the 3 recombinations 0.28 eV (22%) too high. In rev-vdW-DF2, 29 differences between them of over 0.2 eV (0.87 on average) were 58% off, and 86% had the right sign. So rev-vdW-DF2 missed our pass mark (0.2 eV and 25%, with differences under 50% off and 85% right in sign). RPBE met it. Trends between faces are barely tested. No measured case had a halogen, a precursor or a large ligand, or was on Mo or a silicide.", "That check is of clean faces. Among spectators only two values were checked, water's binding among O on Ru and CO's barrier to burning among O on Rh (with 0.44 of a layer, against the measured 0.5), and the mean absolute error was 0.18 eV (20% of the mean size) in rev-vdW-DF2, 0.33 (37%) in r²SCAN+rVV10, 0.18 (21%) in optB88-vdW and 0.27 (30%) in RPBE. These are too few for a pass.", "A lower arrangement may exist. A fragment that is no step's reactant has seldom had such a start.", "Of 161 random states and tops on covered faces, a search twice as long from another seed found one lower by over 0.1 eV for 29 (18%), by 1.12 eV at most, and only a higher one for 25. It found one for 1 of the 2 that had none.", "In 14 random cases with no spin in the narrower cells, VASP's r²SCAN+rVV10 gave the saddles' heights over their two ends within 0.008 eV of this program's on average (1.0% of their mean size), and 0.04 eV at worst."], "outcome": "The top is a saddle that was converged on DFT's forces, with a negative curvature along its mode. DFT relaxations from its two sides gave the structures before and after it. Those could stop at 0.05 eV/Å, so either may be a shelf and no true minimum.", "top_above_the_reactants_eV": {"covered": {"rev-vdW-DF2": 0.11, "r²SCAN+rVV10": 0.12, "optB88-vdW": 0.13, "RPBE": 0.14, "range": "0.03 eV, 24% of their mean size (0.02 eV without RPBE)"}, "clean": {"rev-vdW-DF2": 0.2, "r²SCAN+rVV10": 0.21, "optB88-vdW": 0.23, "RPBE": 0.24}}, "top_above_the_free_molecule_eV": {"covered": {"r²SCAN+rVV10": -1.25, "optB88-vdW": -0.68, "RPBE": 1.16, "signs": "differ, but only by RPBE's"}, "clean": {"rev-vdW-DF2": -2.06, "r²SCAN+rVV10": -2.46, "optB88-vdW": -1.82, "RPBE": -1.09}}, "top_above_the_products_eV": {"covered": {"rev-vdW-DF2": 0.14, "r²SCAN+rVV10": 0.14, "optB88-vdW": 0.11, "RPBE": 0.65, "range": "0.54 eV, 208% of their mean size (0.03 eV without RPBE)"}, "clean": {"rev-vdW-DF2": 0.71, "r²SCAN+rVV10": 0.75, "optB88-vdW": 0.62, "RPBE": 0.65}}, "reaction_energy_eV": {"covered": {"rev-vdW-DF2": -0.03, "r²SCAN+rVV10": -0.02, "optB88-vdW": 0.02, "RPBE": -0.5, "range": "0.52 eV, 365% of their mean size (0.05 eV without RPBE)", "signs": "too near zero to tell"}, "clean": {"rev-vdW-DF2": -0.5, "r²SCAN+rVV10": -0.54, "optB88-vdW": -0.39, "RPBE": -0.41}}, "rise_of_the_top_from_the_clean_face_eV": {"rev-vdW-DF2": 1.19, "r²SCAN+rVV10": 1.21, "optB88-vdW": 1.15, "RPBE": 2.26, "range": "1.11 eV, 76% of their mean size (0.06 eV without RPBE)", "signs": "agree"}, "entrance": "PET-MAD pressed the molecule through the layer onto the slab and lifted it off in several ways, and DFT relaxed only the highest point of the lowest one or two, with the height of its centre held and springs that keep its bonds from stretching far, which can raise it. A point whose layer then moved by over 0.8 Å is passed over, so the easiest way in may be lower. It lay 6.3 Å from the slab, and at -0.17 eV against the free molecule in rev-vdW-DF2. So no clear barrier over the gas was seen, but the potential may hide one further in. The layer moved by up to 0.4 Å in that relaxation, so a point further in may lie higher.", "rates": {"about": "By transition-state theory, at kT/h over the highest in free energy of the top and the two sides, with no tunnelling, diffusion or count of equivalent paths. Where two fragments meet, a constant is per site, and is to be multiplied by both coverages. The adsorbate's atoms vibrate harmonically on a rigid slab, with imaginary modes and those under 50 cm⁻¹ raised to that, which understates the entropy of what is loosely bound. They leave out the layer's own vibrations and the entropy of its arrangements.", "°C": [200, 300, 400], "forward": {"rev-vdW-DF2_zero_point_change_to_the_top_eV": -0.06, "rev-vdW-DF2_prefactor_over_the_top_at_300_°C_per_s": "1.1e+13", "log10_rate_constant_per_s": {"rev-vdW-DF2": [12.5, 12.6, 12.8], "r²SCAN+rVV10": [12.4, 12.5, 12.7], "optB88-vdW": [12.3, 12.5, 12.6], "RPBE": [12.1, 12.4, 12.5], "range": [0.4, 0.2, 0.3], "range_without_RPBE": [0.2, 0.1, 0.2]}}, "backward": {"rev-vdW-DF2_zero_point_change_to_the_top_eV": -0.01, "rev-vdW-DF2_prefactor_over_the_top_at_300_°C_per_s": "1.4e+13", "log10_rate_constant_per_s": {"rev-vdW-DF2": [11.8, 12.1, 12.3], "r²SCAN+rVV10": [11.8, 12.1, 12.3], "optB88-vdW": [12.0, 12.3, 12.4], "RPBE": [6.4, 7.6, 8.5], "range": [5.6, 4.7, 3.9], "range_without_RPBE": [0.2, 0.2, 0.1]}}, "from_the_gas": {"about": "Of an ideal gas that is trapped at every collision, and then either leaves or takes this step, on 15 sites a nm². It assumes a free way to where the path begins, which may be a ready hole in the layer, so the real chance may be orders of magnitude lower.", "collisions_per_site_and_s_at_10_Pa": [10000.0, 9300.0, 8600.0], "log10_chance_per_collision_if_the_way_in_is_free": {"rev-vdW-DF2": [0.0, 0.0, 0.0], "r²SCAN+rVV10": [0.0, 0.0, 0.0], "optB88-vdW": [0.0, 0.0, -0.2], "RPBE": [-17.4, -15.2, -13.6], "range": [17.4, 15.2, 13.6], "range_without_RPBE": [0.0, 0.0, 0.2]}}}, "in_rev-vdW-DF2": {"apart": {"Si2H6*": "Si to 1 Co and 1 Si (×2); H to 1 Co (×2)", "H*": "H to 1 Co", "SiH3SiH2*": "Si to 2 Co and 2 Si; H to 1 Co (×2); Si to 1 Co"}, "along_the_path": {"before": {"eV_against_the_top_on_the_structures_mesh": -0.11, "parting_Si1–H3_Å": 1.78, "bonded": "Si to 1 Co and 1 Si (×2); H to 1 Co (×2)"}, "top": {"eV_against_the_top_on_the_structures_mesh": 0.0, "parting_Si1–H3_Å": 2.4, "bonded": "Si to 1 Co and 1 Si (×2); H to 1 Co (×2)"}, "after": {"eV_against_the_top_on_the_structures_mesh": -0.05, "parting_Si1–H3_Å": 2.77, "bonded": "Si to 1 Co and 1 Si (×2); H to 2 Co; H to 1 Co"}}, "at_the_top": {"bonds_to_the_slab_Å": {"Si1–Co(s)": [2.23], "Si1–Si(s)": [2.67], "H3–Co(s)": [1.52], "Si5–Co(s)": [2.41], "Si5–Si(s)": [2.48], "H8–Co(s)": [1.52]}, "own_bonds_Å": {"Si1–H2": 1.51, "Si1–H4": 1.49, "Si1–Si5": 2.58, "Si5–H6": 1.52, "Si5–H7": 1.5, "Si5–H8": 1.78}, "bader_charge_e": -0.29, "bader_charges_e": {"Si1": 1.42, "H2": -0.66, "H3": -0.18, "H4": -0.66, "Si5": 1.47, "H6": -0.65, "H7": -0.66, "H8": -0.38}, "work_function_eV": {"the_layer_alone": 2.56, "with_it": 2.8}, "wavenumbers_cm-1": "420i 136 155 214 242 289 325 368 446 460 493 570 624 648 727 907 938 958 1806 1858 1995 2020 2130 2198", "to_the_nearest_spectators_Å": ["H4–H(l) 1.89", "H2–H(l) 2.34", "H3–H(l) 2.37"], "structure_Å": "Si1 0.00 0.00 1.90; H2 0.82 0.54 3.05; H3 2.06 0.10 0.69; H4 -0.35 -1.34 2.44; Si5 -2.05 1.56 2.01; H6 -1.72 2.30 3.29; H7 -3.25 0.74 2.38; H8 -2.76 3.09 1.45; Si(s) -1.32 0.84 -0.26; Co(s) 0.81 -0.07 -0.17; Co(s) -2.38 2.85 0.00; H(l) -1.57 -2.24 3.56; H(l) 3.00 1.38 2.94; H(l) 3.59 -1.19 1.96"}}, "notes": ["Some of the clean face's values are from a cell of another width.", "In RPBE the reactant lies above the free molecule at this structure, so barriers and rates from that state mean little there."], "doubts": ["Some of these results are doubtful; see the notes after them."], "notes_on_the_results": {"doubts": ["On PET-MAD 17 of 56 starts of Si2H6* broke up, so it may split where it reaches the slab, as most of those starts put it in a ready hole in the layer. Its state is only the lowest that stayed whole.", "In rev-vdW-DF2 1 of 3 starts of Si2H6* on the clean face didn't stay as they were. The lowest of those became SiH3SiH2* + H*, 0.05 eV above the given state, which may be short-lived.", "On PET-MAD 16 of 40 starts of Si2H6* on the clean face broke up, so it may split as it lands. Its state is only the lowest that stayed whole."]}, "run_times": ["a search for a fragment's layers with the learned potential PET-MAD (248 atoms): 10,028 s on 16 vCPUs (AMD EPYC).", "anneals by molecular dynamics, and relaxations with a learned potential, and not DFT (203 atoms): 44 s on one shared H100.", "relaxations with a learned potential, and not DFT (203 atoms): 2 s on one shared H100.", "rev-vdW-DF2 relaxation of a slab in our DFT code, 4 runs (203 atoms): 464 to 829 s each on 16 vCPUs (AMD EPYC).", "rev-vdW-DF2 single point on a slab in our DFT code, with a search for lower electronic states, 4 runs (203 to 211 atoms): 195 to 2,764 s each on 16 vCPUs (AMD EPYC, Intel Xeon).", "a search for a fragment's poses with the learned potential PET-MAD (136 atoms): 817 s on 16 vCPUs (AMD EPYC).", "a search for a step's saddles with the learned potential PET-MAD, 2 runs (136 to 211 atoms): 1,113 to 3,075 s each on 16 vCPUs (AMD EPYC, Intel Xeon).", "a search for a fragment's poses among spectators with the learned potential PET-MAD (211 atoms): 2,252 s on 16 vCPUs (Intel Xeon).", "rev-vdW-DF2 search for a saddle and its ends in our DFT code, with the learned potential PET-MAD choosing the steps (211 atoms): 791 s on 16 vCPUs (AMD EPYC).", "r²SCAN+rVV10 single point on a slab in our DFT code, with a search for lower electronic states, 2 runs (203 to 211 atoms): 326 to 494 s each on 16 vCPUs (Intel Xeon).", "optB88-vdW single point on a slab in our DFT code, with a search for lower electronic states, 2 runs (203 to 211 atoms): 55 to 93 s each on 16 vCPUs (AMD EPYC, Intel Xeon).", "RPBE single point on a slab in our DFT code, with a search for lower electronic states, 2 runs (203 to 211 atoms): 40 to 54 s each on 16 vCPUs (AMD EPYC).", "rev-vdW-DF2 force constants of an adsorbate by finite differences in our DFT code, 2 runs (211 atoms): 812 to 850 s each on 16 vCPUs (AMD EPYC, Intel Xeon)."]}